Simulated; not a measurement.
{"formula": "Ag3Au12In", "space_group": "P-6m2", "property": "Mössbauer parameters", "of": {"nucleus": "197Au"}, "method": {"name": "r²SCAN", "program": "dft", "known_error": "Those of linear gold(I) were 11 to 38% too small, and those of square-planar gold(III) up to 1.9 mm/s off, most of all where the measured one is near zero."}, "notes": ["Spin–orbit coupling is left out, which can move the gradients at and beside Au and In. In our tests it moved some heavy elements' by next to nothing, and Bi's in Bi₂Se₃ by over half."], "caution": "Some of these results are doubtful; see the notes after them.", "structure": {"cell": {"a": 5.805, "c": 9.694}, "sites": [["Ag", "1a", 0, 0, 0], ["Ag", "2h", "1/3", "2/3", 0.248], ["Au", "3j", 0.5, 0.5, 0], ["Au", "3k", 0.1667, 0.8333, 0.5], ["Au", "6n", 0.8337, 0.1663, 0.2476], ["In", "1f", "2/3", "1/3", 0.5]], "relaxed_in": "r²SCAN", "starting_structure": "a calculated one, made by putting other elements into a structure from the Materials Project or the Crystallography Open Database and relaxing it with the learned potential PET-OMat"}, "values": {"sites": {"Au1": {"isomer_shift_mm_per_s": null, "quadrupole_splitting_mm_per_s": -0.33, "Vzz_1e21_V_per_m2": -3.06, "asymmetry": 0.43, "Vzz_axis": "at right angles to c"}, "Au2": {"isomer_shift_mm_per_s": null, "quadrupole_splitting_mm_per_s": null}, "Au3": {"isomer_shift_mm_per_s": null, "quadrupole_splitting_mm_per_s": -0.68, "Vzz_1e21_V_per_m2": -6.07, "asymmetry": 0.57, "Vzz_axis": "at 39° to its shortest bond (to Au)"}}}, "ground_state": {"method": "r²SCAN", "program": "dft", "energy_above_hull_meV_per_atom": 6, "magnetic_order": "none"}, "notes_on_the_results": {"notes": ["The parameters are for atoms at rest. Velocities are for the γ ray of 77.3 keV. The splitting has the sign of eQVzz, for the ground level's tabulated quadrupole moment Q of +547 mb (Stone, IAEA, INDC(NDS)-0833, 2021). A site's number counts its element's sites in the structure's order.", "At Au1 the isomer shift comes out as −0.25 mm/s.", "At Au1, a coarser mesh of k-points changes the quadrupole splitting by 0.02 mm/s.", "At Au2 the isomer shift comes out as 0.00 mm/s.", "At Au2 the quadrupole splitting comes out as 0.77 mm/s in size. That isn't given as a value, since a coarser mesh of k-points changes it by 0.28 mm/s.", "At Au3 the isomer shift comes out as −0.04 mm/s.", "At Au3, a coarser mesh of k-points changes the quadrupole splitting by 0.08 mm/s.", "By Löwdin's projections in the DFT code, Au1's d orbitals hold 9.78 electrons, and dxy + dx²−y² − (dxz + dyz)/2 − dz² is +0.01, with z along the axis of Vzz; Au3's d orbitals hold 9.77 electrons, and dxy + dx²−y² − (dxz + dyz)/2 − dz² is +0.01, with z along the axis of Vzz. These counts move charge from anions to cations, so they compare only between sites with like neighbours, and to about 0.03 electron. A positive imbalance makes Vzz more positive, but uneven p orbitals, which aren't counted, often outweigh it.", "The isomer shift is against a source in Pt, from the density at the nucleus by a straight line that is fitted to the measured shifts of 12 sites. It misses those by nearly a fifth of their range, so the shift isn't given as a value."]}, "run_times": {"this_property": ["r²SCAN single point with electric field gradients (16 atoms, 847 k-points): 3.6 min on 4 vCPUs (Intel Xeon).", "r²SCAN single point with electric field gradients on a coarser k-mesh as a check (16 atoms, 405 k-points): 2.3 min on 4 vCPUs (Intel Xeon).", "r²SCAN single point (16 atoms, 405 k-points): 2.0 min on 4 vCPUs (Intel Xeon).", "Together these used 32 vCPU-minutes."]}}